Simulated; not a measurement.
{"formula": "CsPbHgCl5", "space_group": "C2/c", "property": "Bader charges", "method": {"name": "r²SCAN+rVV10, with Bader's analysis of the density", "program": "our DFT code", "known_error": "In our tests on over 100 crystals, our DFT code's and VASP's mean charges of an element differed by 0.01 e in the median, and by about 0.3 e at most, in perchlorates, where our DFT code's match a calculation with all the electrons."}, "notes": ["Sites are numbered by element in the order of the structure's list, and are given only where an element's atoms differ by 0.05 e or more.", "A Bader charge is not an oxidation state: in a salt it's usually smaller, and in an alloy it also counts how the atoms share the space.", "Our own script averages the atoms' charges, and gives any maximum of the density on a bond between two like atoms of a non-metal or metalloid to those atoms.", "The values leave out spin–orbit coupling.", "The remaining notes are on the crystal's structure and ground state.", "Without spin–orbit coupling, the gap in r²SCAN+rVV10 of a halide of Tl or Pb is typically about 10% too narrow.", "With spin–orbit coupling a gap in r²SCAN+rVV10 is usually too narrow, so it needn't be nearer the real one than the gap without."], "structure": {"cell": {"a": 9.101, "b": 12.77, "c": 10.086, "beta": 111.11}, "sites": [["Cs", "4e", 0, 0.3535, 0.25], ["Pb", "4a", 0, 0, 0], ["Hg", "4e", 0, 0.684, 0.25], ["Cl", "4e", 0, 0.0908, 0.25], ["Cl", "8f", 0.113, 0.2104, 0.6007], ["Cl", "8f", 0.179, 0.4272, 0.9531]], "relaxed_in": "r²SCAN+rVV10", "starting_structure": "a calculated one from the Alexandria database"}, "values": {"mean_charges_e": {"Cs": 0.88, "Pb": 1.34, "Hg": 0.9, "Cl": -0.63}, "charges_of_unlike_sites_e": {"Cl1": -0.7, "Cl2": -0.6, "Cl3": -0.61}, "mean_basin_volumes_Å3": {"Cs": 38.6, "Pb": 24.5, "Hg": 25.5, "Cl": 35.3}}, "ground_state": {"method": "r²SCAN+rVV10", "program": "our DFT code", "energy_above_hull_meV_per_atom": 77, "magnetic_order": "none"}, "notes_on_the_results": {"notes": ["The basins leave out 3% of the cell, where the density is under 0.001 electrons per bohr³."]}, "run_times": {"this_property": ["Our DFT code, r²SCAN+rVV10 single point with Bader charges (16 atoms, 84 k-points): 26 s on 16 vCPUs (Intel Xeon)."]}}